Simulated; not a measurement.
{"formula": "RbPd2Se3", "space_group": "P-3m1", "property": "band gap", "method": {"name": "HSE06, without phonons or spin–orbit coupling, but for the values that name the coupling", "program": "dft", "known_error": "In our tests on nine compounds of Pd, Pt or Ir without moments, none an oxide, fluoride or chloride, HSE06 missed the measured gap by 0.3 eV on average, either way."}, "notes": ["HSE06's band edges were sought on its k-mesh, at points where the ground state's bands lie at or near their edges, and where its own levels pointed to a narrower gap. So a place that symmetry doesn't fix is usually taken from those bands, and is only rough.", "Coordinates of k are in the reciprocal axes of the conventional cell."], "structure": {"cell": {"a": 7.307, "c": 6.813}, "sites": [["Rb", "2d", "1/3", "2/3", 0.3938], ["Pd", "1a", 0, 0, 0], ["Pd", "3e", 0.5, 0, 0], ["Se", "6i", 0.1695, 0.8305, 0.8101]], "relaxed_in": "r²SCAN+rVV10", "starting_structure": "a calculated one, made by putting other elements into a structure from the Materials Project or the Crystallography Open Database and relaxing it with the learned potential PET-OMat"}, "values": {"band_gap_eV": 1.31, "gap_type": "indirect", "valence_top_at": "K", "conduction_bottom_at": "near k = (0.49, 0, 0.33)", "least_direct_gap_eV": 1.35, "least_direct_gap_at": "near k = (0.49, 0, 0.33)", "band_gap_with_spin_orbit_eV": 1.26}, "ground_state": {"method": "r²SCAN+rVV10", "program": "dft", "energy_above_hull_meV_per_atom": 8, "band_gap_eV": 0.89, "magnetic_order": "none"}, "notes_on_the_results": {"notes": ["The gap with spin–orbit coupling is HSE06's, less the 0.05 eV that the coupling takes from the gap in r²SCAN on this structure.", "The remaining notes are on the crystal's structure and ground state.", "Another structure of this formula, one built by analogy with a form of RbPt₂Se₃, in space group R-3m, lies 7 meV per atom below the crystal."]}, "run_times": {"this_property": ["HSE06 single point with band energies (12 atoms, 4×4×4 k-mesh, bands at 3 k-points): 1.7 min on 16 vCPUs (Intel Xeon).", "r²SCAN single point, 2 runs (12 atoms): 14 s (48 k-points) and 21 s (150 k-points) on 4 vCPUs (Intel Xeon).", "r²SCAN single point with band energies, 3 runs (12 atoms, 48 k-points): from 22 s (bands at 18 k-points) to 31 s (bands at 40 k-points) on 4 vCPUs (Intel Xeon), summing to 83 s.", "r²SCAN+SOC single point with band energies (12 atoms, 48 k-points, with a search for the band edges over many further k-points): 18 s on 16 vCPUs (Intel Xeon).", "Together these used 40 vCPU-minutes.", "Of these, the runs added for a study of the band edges with spin–orbit coupling (methods run: r²SCAN, r²SCAN+SOC) used 13 vCPU-minutes.", "A calculation may also rest on runs that weren't added for it."]}}